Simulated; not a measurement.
{"formula": "HgCrSbCl6", "space_group": "P312", "property": "refractive index and optical absorption", "method": {"name": "r²SCAN+U+rVV10 by independent particles, moved to HSE06's gap, without excitons, local fields, phonons or spin–orbit coupling", "program": "dft", "known_error": "We have no test on magnets, and in our tests on 54 other crystals with direct gaps over 1.2 eV, it missed the refractive index measured below the gap by 3% on average."}, "notes": ["In a magnet one shift for all transitions is crude, and those within an ion's own shell, which colour many such crystals, are missing. If p, d or f levels of Hg and Sb form a band edge, spin–orbit coupling mixes them, which can brighten a weak or forbidden transition, though not one that parity forbids.", "The onsets share the error of HSE06's gap. In our tests on 44 magnetic insulators of 3d metals, HSE06 missed the measured gap, mostly an edge of absorption, by 0.7 eV on average, and was usually too wide.", "The remaining notes are on the crystal's structure and ground state.", "In our tests on five chlorides and bromides, the gap in r²SCAN with a U was up to 1.5 eV too narrow.", "r²SCAN+U+rVV10 can choose the wrong magnetic order, or give one to a crystal that really has none."], "caution": "Some of these results are doubtful; see the notes after them.", "values": {"refractive_index_at_long_wavelengths": 2.01, "electronic_permittivity": 4.04, "refractive_index_at_589_nm": 2.35, "refractive_index_at_589_nm_by_polarisation": {"across c": 2.27, "along c": 2.51}, "birefringence_at_long_wavelengths": 0.008, "birefringence_at_589_nm": 0.235, "abbe_number": null, "onset_of_direct_absorption_at_1_per_μm_eV": 2.16, "onset_above_band_gap_eV": 0.08, "onset_of_direct_absorption_at_10_per_μm_eV": 2.24, "direct_absorption_at_589_nm_per_μm": 0, "efficiency_of_an_ideal_solar_cell_0.5_μm_thick_by_direct_absorption_percent": 11.6}, "structure": {"cell": {"a": 6.434, "c": 8.247}, "sites": [["Hg", "1a", 0, 0, 0], ["Cr", "1d", "1/3", "2/3", 0.5], ["Sb", "1f", "2/3", "1/3", 0.5], ["Cl", "6l", 0.0354, 0.3715, 0.6698]], "relaxed_in": "r²SCAN+U+rVV10 (U = 1 eV on Cr)", "starting_structure": "a calculated one from the Alexandria database"}, "ground_state": {"method": "r²SCAN+U+rVV10", "program": "dft", "energy_above_hull_meV_per_atom": 133, "magnetic_order": "antiferromagnetic"}, "notes_on_the_results": {"notes": ["Every transition is moved up by 0.65 eV, which makes the least direct gap 2.16 eV, as in HSE06. The band gap in HSE06 is 2.08 eV, and without phonons nothing is absorbed between the two.", "The transition across r²SCAN+U+rVV10's least direct gap is weak: its Kane energy 2|p|²/m is 0.04 eV, as a mean over polarisations (0.03 across c and 0.07 along c). The first transition at that point whose mean Kane energy is 1 eV or more lies 2.19 eV higher. But absorption is strong just above that gap, so the transition across the least direct gap doesn't describe the edge.", "The polarisations' onsets lie close together: their spread, from where one reaches 1 per μm to where all do, is 0.01 eV.", "Up to 9 eV, the mean ε₂, smoothed by 0.1 eV, has 6 peaks, of which the lowest in energy and the most prominent are 2.4 at 2.3 eV, 4.7 at 4.3 eV, 4.3 at 5.0 eV and 5.6 at 6.9 eV.", "The mean index doesn't rise from 656 nm to 486, where it is 2.18 and 1.77, so it has no Abbe number.", "Sunlight (AM1.5G) offers 12.9 mA/cm² above the band gap of 2.08 eV, of which a film 500 nm thick on a mirror, with no reflection at its front, absorbs 7.1 by direct transitions. With only the radiative loss of a perfect absorber with that gap, a film's efficiency would be 11.6%.", "The order of its spins splits polarisations that the given structure makes alike, so the spread of the onsets is unsure, and the birefringence may owe something to that order.", "The remaining notes are on the crystal's structure and ground state.", "The crystal's strongest bonds, judged by their lengths, formed layers before its relaxation, and now form a three-dimensional network."]}, "run_times": {"this_property": ["HSE06 single point with band energies (18 atoms, 12 k-points, bands at 4 k-points, spin-polarised): 2.2 min on 16 vCPUs (Intel Xeon).", "r²SCAN+U+rVV10 single point with independent-particle optics (18 atoms, 96 k-points, 203 bands, k·p interpolation between the k-points, spin-polarised): 4.7 min on 16 vCPUs (Intel Xeon).", "r²SCAN+U+rVV10 single point with independent-particle optics (18 atoms, 96 k-points, 1 k-point for the optics, 46 empty bands, spin-polarised): 88 s on 16 vCPUs (Intel Xeon).", "Together these used 2.2 vCPU-hours."]}}